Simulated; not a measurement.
{"film": "amorphous In–Ga–Zn oxide (In:Ga:Zn = 2:1:1)", "defect": "an oxygen vacancy", "method": "Plane-wave PAW DFT in VASP 6.6.1, with the potentials In_d, Ga_d_GW, Zn, O and H, at 450 eV, in a periodic amorphous cell of about 72 metal atoms, made self-consistent at the one k-point (¼, ¼, ¼). Each run begins with a rough one in PBEsol, which in a charged cell gives a BRMIX warning, as it starts from neutral atoms. Every run is a single point at a structure that r²SCAN relaxed in our DFT code, in a cell that a learned potential had quenched. A defect's structure is a minimum from a search about one site. It needn't be the lowest there, nor its charge the stable one. The cell has one defect for about 100 O, and a uniform background cancels any charge. Its O are matched to the perfect film's by the least movement, which also names any vacant site, and a distance from the defect is from the nearest of that site and its H. r²SCAN and LAK are meta-GGAs, and HSE06 is a screened hybrid. A hyperfine coupling, as ESR or ENDOR sees it, is between the cell's one unpaired electron and a nucleus, with the atoms at rest, scalar relativity and no spin–orbit coupling. It has an isotropic (Fermi contact) part and a dipolar one, and its principal values include both. The core's polarisation is included for O, and left out for the metals. The nuclear g-factors are 5.586 for ¹H, −0.758 for ¹⁷O, 1.231 for ¹¹⁵In, 1.344 for ⁶⁹Ga and 0.350 for ⁶⁷Zn, from PySCF's table. An atom's spin is that within its own sphere, so the atoms' spins add up to less than one, and H's small sphere holds only about 37% of a neutral H atom's. The spread is the share of the atoms over which the spin lies, by the participation ratio of their spins' sizes. The pattern's standard deviation is that in field of all the ESR lines together, resolved splittings included, from the couplings of all the cell's In, Ga and H, taken as those isotopes, over all directions, at a g of 2 and in a much greater field. It isn't one line's width, and where one nucleus gives most of it, ESR may see separate lines. In, Ga and Zn count as bonded to O within 2.65, 2.35 and 2.5 Å, and to H within 2.45, 2.2 and 2.25, and H to O within 1.3.", "film's_making": "The film is modelled by 8 cubic, periodic and stoichiometric cells of 171 atoms, with no surface and no hydrogen of their own. A learned potential cooled each from a melt, at 10 K/ps from 1,900 to 700 K, at no pressure. r²SCAN relaxed the cells to zero pressure, though a cube keeps a shear stress of about 1 GPa, and aged them: it put a vacancy (neutral, and +2) or a proton at each O, or a hydride beside each metal atom, relaxed, undid that and relaxed again, and kept any form that was over 0.04 eV lower with no O–O or metal–metal bond. A wider search can still find lower ones. A sputtered or ALD film isn't made so, and its structure may differ.", "known_errors": "Such a form is almost never the stable one, and many sites have none. Of about 2,100, 99% lay over the mean of the two neighbouring charges in HSE06, and a neutral H atom by 1.7 to 3.2 eV. In eight small radicals in r²SCAN, each element's largest principal values were on average within 3% of those of PySCF with all electrons. In another, whose spin lies in a p orbital of O, r²SCAN's isotropic part there was 50% too large, and HSE06's 4%. At a Zn with spin in its d shell, the core's term that is left out can exceed the isotropic coupling. In six defects' cells in r²SCAN, four k-points moved the largest isotropic coupling by at most 3%, though in three the gap closed, so a larger cell, which wasn't tried, might not hold the electron so. LAK's and HSE06's values are at r²SCAN's structure, and would differ at their own. No second code has repeated a film.", "lab_check": "Against the largest principal values at ten nuclei, of interstitial Zn in ZnSe, H in CaF₂, muonium in MgO and the radicals ZnH, GaO and InO, HSE06's median miss was 5%, with eight within 30%, which passes our bars of 15% and three quarters. r²SCAN's was 5%, and LAK's 6%. But the only Ga and In among them, in GaO and InO, were 46 and 68% too small in HSE06, 30 and 44% in r²SCAN, and 10 and 12% in LAK. We found no measured coupling of a vacancy, or in a film.", "series": "Hyperfine couplings: oxygen vacancies in amorphous In–Ga–Zn oxide (In:Ga:Zn = 2:1:1)", "cell": {"name": "cell 6, site 99, from a later search", "atoms_with_no_defect": "In36 Ga18 Zn18 O99", "side_Å": 13.0, "film's_density_g/cm³": 6.1}, "charge": "+1", "metals_about_the_vacant_site_in_the_perfect_film": "In2Ga", "atoms_within_4_Å_of_the_defect_or_described_below,_by_their_numbers_in_this_cell,_xyz_in_Å": "the vacant site: 0.00 0.00 0.00; In 33: 1.98 0.33 -0.20; In 8: -1.00 -1.34 -1.29; O 153: -2.37 0.22 -1.34; Ga 36: -2.23 1.66 -0.22; O 117: -0.12 -0.06 -2.95; O 144: -2.06 1.56 1.59; O 124: 0.84 -2.44 -1.70; O 122: -0.98 2.89 -0.88; O 94: 2.03 2.59 -0.39; O 163: 2.95 -1.64 -0.01; O 155: -1.24 -1.48 2.82; O 95: 2.73 0.49 -2.22; O 105: -2.38 -2.72 -0.39; Zn 58: 0.50 3.65 0.21; O 160: 1.93 -1.47 2.88; Ga 51: 2.05 -3.21 -0.42; O 83: 3.65 0.65 1.06; In 21: 1.81 -1.12 -3.32; Ga 47: -0.74 1.62 -3.53; In 1: 2.48 2.68 -2.69; In 20: -0.29 -3.87 -3.03", "electrons": "one more than O²⁻, OH⁻, H⁻ and H₂ need", "spin's_spread": {"r²SCAN": 0.035, "LAK": 0.035, "HSE06": 0.029}, "atom_with_the_most_spin_in_its_sphere": {"r²SCAN": "In 33", "LAK": "In 33", "HSE06": "In 33"}, "nuclei,_which_are_any_H_and_the_atoms_with_the_most_spin_or_contact_density": [{"nucleus": "¹¹⁵In of atom 33", "neighbours": "O at 2.12, 2.16, 2.20 and 2.27 Å; nearest metal Ga at 3.18 Å", "from_the_defect_Å": 2.02, "in_the_perfect_film": "O at 2.05, 2.07, 2.14, 2.14 and 2.26 Å; nearest metal Ga at 3.17 Å", "moved_from_there_Å": 0.11, "spin_in_s,_p_and_d": {"r²SCAN": "0.132 0.089 0.000", "LAK": "0.140 0.095 -0.003", "HSE06": "0.152 0.088 0.003"}, "isotropic_coupling_MHz": {"r²SCAN": 4032, "LAK": 4073, "HSE06": 4285}, "principal_values_MHz": {"r²SCAN": [3942, 3946, 4210], "LAK": [3977, 3983, 4260], "HSE06": [4188, 4193, 4473]}}, {"nucleus": "¹⁷O of atom 94", "neighbours_(and_how_many_O_each_metal_has)": "Zn at 1.95 Å (4 O), In at 2.27 Å (4 O), In at 2.30 Å (6 O), In at 2.35 Å (6 O)", "from_the_defect_Å": 3.31, "in_the_perfect_film": "Zn at 1.96 Å (4 O), In at 2.25 Å (6 O), In at 2.26 Å (5 O), In at 2.32 Å (6 O)", "moved_from_there_Å": 0.13, "spin_in_s,_p_and_d": {"r²SCAN": "0.005 0.052 0.000", "LAK": "0.005 0.057 0.000", "HSE06": "0.005 0.051 0.000"}, "isotropic_coupling_MHz": {"r²SCAN": -40.1, "LAK": -41.8, "HSE06": -40.6}, "principal_values_MHz": {"r²SCAN": [-29.9, -30.1, -60.2], "LAK": [-31.5, -31.8, -62.0], "HSE06": [-30.5, -30.6, -60.7]}}, {"nucleus": "¹⁷O of atom 163", "neighbours_(and_how_many_O_each_metal_has)": "Ga at 1.86 Å (4 O), Ga at 1.93 Å (5 O), In at 2.20 Å (4 O)", "from_the_defect_Å": 3.37, "in_the_perfect_film": "Ga at 1.85 Å (4 O), Ga at 1.91 Å (5 O), In at 2.14 Å (5 O)", "moved_from_there_Å": 0.31, "spin_in_s,_p_and_d": {"r²SCAN": "0.005 0.049 0.000", "LAK": "0.005 0.050 0.000", "HSE06": "0.005 0.049 0.000"}, "isotropic_coupling_MHz": {"r²SCAN": -41.3, "LAK": -42.7, "HSE06": -43.1}, "principal_values_MHz": {"r²SCAN": [-31.6, -31.8, -60.4], "LAK": [-33.2, -33.5, -61.3], "HSE06": [-33.2, -33.4, -62.7]}}, {"nucleus": "¹¹⁵In of atom 8", "neighbours": "O at 2.07, 2.15, 2.18, 2.19 and 2.27 Å; nearest metal In at 3.15 Å", "from_the_defect_Å": 2.11, "in_the_perfect_film": "O at 2.14, 2.14, 2.16, 2.20, 2.21 and 2.34 Å; nearest metal Ga at 2.92 Å", "moved_from_there_Å": 0.05, "spin_in_s,_p_and_d": {"r²SCAN": "0.018 0.018 0.006", "LAK": "0.017 0.018 0.007", "HSE06": "0.019 0.018 0.006"}, "isotropic_coupling_MHz": {"r²SCAN": 529, "LAK": 443, "HSE06": 528}, "principal_values_MHz": {"r²SCAN": [505, 506, 577], "LAK": [418, 418, 493], "HSE06": [503, 503, 577]}}, {"nucleus": "¹¹⁵In of atom 20", "neighbours": "O at 2.09, 2.14, 2.16, 2.17, 2.25 and 2.30 Å; nearest metal Zn at 2.91 Å", "from_the_defect_Å": 4.92, "in_the_perfect_film": "O at 2.10, 2.15, 2.17, 2.17, 2.21 and 2.31 Å; nearest metal Zn at 2.91 Å", "moved_from_there_Å": 0.02, "spin_in_s,_p_and_d": {"r²SCAN": "0.001 0.001 0.000", "LAK": "0.001 0.000 0.000", "HSE06": "0.001 0.001 0.000"}, "isotropic_coupling_MHz": {"r²SCAN": 22.5, "LAK": 17.3, "HSE06": 20.6}, "principal_values_MHz": {"r²SCAN": [21.4, 21.7, 24.3], "LAK": [16.3, 16.5, 19.2], "HSE06": [19.6, 19.8, 22.4]}}, {"nucleus": "¹¹⁵In of atom 1", "neighbours": "O at 2.10, 2.24, 2.26, 2.27, 2.31 and 2.35 Å; nearest metal Ga at 3.10 Å", "from_the_defect_Å": 4.53, "in_the_perfect_film": "O at 2.10, 2.23, 2.25, 2.25, 2.29 and 2.32 Å; nearest metal Ga at 3.11 Å", "moved_from_there_Å": 0.08, "spin_in_s,_p_and_d": {"r²SCAN": "0.001 0.000 0.000", "LAK": "0.001 -0.001 0.000", "HSE06": "0.001 0.000 0.000"}, "isotropic_coupling_MHz": {"r²SCAN": 34.9, "LAK": 21.6, "HSE06": 31.0}, "principal_values_MHz": {"r²SCAN": [34.4, 34.7, 35.5], "LAK": [21.1, 21.5, 22.1], "HSE06": [30.5, 30.7, 31.8]}}], "ESR_pattern's_standard_deviation_mT": {"whole": {"r²SCAN": 417.6, "LAK": 420.7, "HSE06": 443.2}, "without_the_nucleus_that_adds_most": {"r²SCAN": 54.8, "LAK": 45.8, "HSE06": 54.5}}, "run_times": ["r²SCAN single point with spin, and hyperfine couplings, in VASP (170 atoms): 1,639 s on 16 vCPUs (Intel Xeon).", "LAK single point with spin, and hyperfine couplings, in VASP (170 atoms): 4,507 s on 16 vCPUs (Intel Xeon).", "HSE06 single point with spin, and hyperfine couplings, in VASP (170 atoms): 3,744 s on 32 vCPUs (Intel Xeon)."]}